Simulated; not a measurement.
{"formula": "Zn2NF", "space_group": "I-42d", "property": "band gap under pressure", "method": {"name": "r²SCAN, from cells of slightly less and more volume with the shape and atoms relaxed, at 0 K", "program": "dft", "known_error": "In our tests of r²SCAN on nine mostly stiff crystals without moments, the gap's dE/d ln V was on average 1.0 eV from the measured one and its dE/dP 7 meV per GPa, though a soft crystal's error per GPa can be many times that."}, "notes": ["The remaining notes are on the crystal's structure and ground state.", "The gap in r²SCAN is typically 20 to 30% too narrow, by our tests."], "caution": "Some of these results are doubtful; see the notes after them.", "structure": {"cell": {"a": 4.636, "c": 9.806}, "sites": [["Zn", "8d", 0.1866, 0.25, 0.125], ["N", "4a", 0, 0, 0], ["F", "4b", 0, 0, 0.5]], "relaxed_in": "r²SCAN", "starting_structure": "a calculated one from the Alexandria database"}, "values": {"gap_slope_with_pressure_meV_per_GPa": 1.1, "gap_slope_with_log_volume_eV": -0.1, "least_direct_gap_slope_with_log_volume_eV": 0.56, "hydrostatic_bulk_modulus_GPa": 91.9}, "ground_state": {"method": "r²SCAN", "program": "dft", "energy_above_hull_meV_per_atom": 29, "band_gap_eV": 1.32, "magnetic_order": "none"}, "notes_on_the_results": {"notes": ["With 2% less and more volume (steps of 0.02 in ln V), and the shape and atoms relaxed, the pressure changes by +1.91 and −1.76 GPa, which is a bulk modulus of 91.9 GPa. Each 1% of volume changes a by 0.47% and c by 0.07%.", "The r²SCAN gap changes by +2 meV when squeezed and by −2 meV when stretched, so dE/d ln V is −0.10 eV and dE/dP is 1.1 meV per GPa.", "The least direct gap changes by −11 meV when squeezed and by +11 meV when stretched, so its dE/d ln V is 0.56 eV and its dE/dP is −6.1 meV per GPa.", "A slope of under 1 eV in the volume is within the method's error, so even its sign is unsure.", "The remaining notes are on the crystal's structure and ground state.", "The crystal lies 29 meV per atom above another structure of this formula, one from our own calculations in space group Pbam."]}, "run_times": {"this_property": ["r²SCAN relaxation in a fixed cell, 5 runs (8 atoms, 400 k-points): from 9 s (1 step) to 17 s (3 steps) on 4 vCPUs (AMD EPYC), summing to 62 s.", "r²SCAN single point with band energies, 3 runs (8 atoms): from 8 s (75 k-points, bands at 40 k-points) to 9 s (5×5×5 k-mesh, bands at 41 k-points) on 4 vCPUs (AMD EPYC), summing to 25 s.", "Together these used 5.8 vCPU-minutes."]}}